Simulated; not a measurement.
{"fragment": "MoH2Cp", "formula": "MoC5H7", "abbreviations": {"Cp": "cyclopentadienyl, C5H5"}, "face": "Mo₃Si(110)", "about": "Part of a network of reactions for the thermal atomic layer deposition of Mo3Si on itself. The slab was cut from the crystal at rev-vdW-DF2's lattice (a = 4.891 Å), and is 6.7 Å thick, with its lowest 44% of atoms held and Si outermost. In rev-vdW-DF2 it had the lowest surface energy of 15 endings of 5 low-index faces that aren't polar, each in its smallest cell, at chemical potentials midway between those of the film's equilibria with its two neighbouring solids. In rev-vdW-DF2's tests of this slab with Cl, CO and an adatom, a finer k-mesh than the energies' moved an energy of adsorption by up to 0.008 eV (0.5%), a wider cell (where the site was the same) by 0.005 eV (0.3%), and more held layers by 0.05 eV (3.1%), where the percentages are of those energies' mean size.", "method": "Plane-wave PAW DFT. rev-vdW-DF2 made the structures and vibrations, from starts that learned potentials proposed, and r²SCAN+rVV10, optB88-vdW and RPBE are single points on those structures. optB88-vdW is close kin to rev-vdW-DF2, so their agreement shows little, and RPBE has no dispersion, so it binds large fragments too weakly. A star marks what is adsorbed. Each fragment is alone in its cell on a clean face, where a film that grows is crowded and rough. Energies are electronic, with no zero-point energy unless they say so. The slab is Mo48Si24, with its lowest 32 atoms held, in a cell of 1.35 nm² by 22.5 Å, with a dipole correction. Its k-mesh is 2×2 shifted for structures and 3×3 shifted for energies, which are extrapolated from a Gaussian smearing of 0.2 eV. Each energy had a search for lower electronic states. rev-vdW-DF2's also tested for a magnet, and the other methods have spin only where it found one. Free molecules and solids were relaxed in rev-vdW-DF2 too, in cells and meshes of their own, and each method has one cutoff for them and the slab. Atoms count as bonded within 1.22 times the sum of their covalent radii plus 0.1 Å, and hollows of different stacking aren't told apart. Wavenumbers are with the slab held still, so by the reduced mass the stretch of a bond to one of its atoms is too low, by up to about half where that atom is much the lighter.", "search": "The learned potential PET-MAD relaxed 112 starts, which were made by docking it at random sites. It then tried 96 changes to the lowest. Another learned potential relaxed 144 more starts. DFT relaxed 5 of the proposed structures.", "known_errors": ["Against 9 binding energies of H, O and small molecules on Ru, Rh and Ir, derived from measurements, the mean absolute error was 0.33 eV (29% of the mean size) in rev-vdW-DF2, 0.49 (43%) in r²SCAN+rVV10, 0.33 (29%) in optB88-vdW and 0.29 (25%) in RPBE. In rev-vdW-DF2, all of them were too strong. RPBE's error is mostly that of NH₃ and two alkanes, which it binds too weakly or not at all. In rev-vdW-DF2, 7 differences between them of over 0.2 eV (0.61 on average) were 25% off, and 100% had the right sign. So rev-vdW-DF2 missed our pass mark (0.2 eV and 25%, with differences under 50% off and 85% right in sign). Trends between faces are barely tested. No measured case had a halogen, a precursor or a large ligand, or was on Mo or a compound.", "In all 26 whole reactions that were checked against tabulated enthalpies (of metal halides, carbonyls and RuO₄), all four methods put the way from the gaseous precursor to the film too far uphill, by a mean 1.6 to 1.9 eV a molecule (47% to 57% of the mean size). Their spread doesn't show this error, and how it's shared among the steps is unknown.", "A random 75 early fragments were searched again, about three times as hard and from another seed. In rev-vdW-DF2 that found a state over 0.1 eV lower (3% of a mean formation energy) in 6 of them, by at most 0.8 eV. The larger ones among them had had about 50 to 65 starts on PET-MAD, where later ones have 112."], "first_starts_that_became_something_else_on_PET-MAD": {"MoH(Cp)* + H*": 3, "MoH2(cyclo[CCHCHCHCH])* + H*": 1, "MoH(CpH)*": 1}, "formation_energy_eV": {"reaction": "Mo(solid) + 5 CH4(g) → MoH2(Cp)* + 6.5 H2(g)", "rev-vdW-DF2": 3.98, "r²SCAN+rVV10": 4.56, "optB88-vdW": 4.04, "RPBE": 5.49, "range": "1.51 eV, 33% of their mean size (0.58 eV without RPBE)", "signs": "agree"}, "in_rev-vdW-DF2": {"bonded": "Mo to 4 Mo and 2 Si; H to 1 Mo (×2)", "bonds_to_the_slab_Å": {"Mo1–Si(s)": [2.44, 2.59], "Mo1–Mo(s)": [2.85, 3.08, 3.39, 3.42], "H12–Mo(s)": [2.12], "H13–Mo(s)": [1.85]}, "own_bonds_Å": {"Mo1–C2": 2.33, "Mo1–C4": 2.34, "C2–C4": 1.43, "Mo1–C6": 2.32, "C4–C6": 1.43, "Mo1–C8": 2.32, "C6–C8": 1.43, "Mo1–C10": 2.31, "C2–C10": 1.43, "C8–C10": 1.43, "Mo1–H12": 1.79, "Mo1–H13": 1.86}, "bader_charge_e": -0.04, "bader_charges_e": {"Mo1": 0.82, "C2": -0.1, "C4": -0.12, "C6": -0.1, "C8": -0.12, "C10": -0.13}, "work_function_eV": {"clean": 4.7, "with_it": 4.08}, "d_band_centre_of_the_bonded_atoms_when_clean_eV": -0.34, "largest_move_of_a_slab_atom_Å": 0.14, "wavenumbers_cm-1": "50 57 73 120 137 195 345 358 366 425 495 584 586 784 796 806 815 821 844 895 911 992 996 1047 1049 1067 1101 1246 1348 1352 1384 1404 1412 1493 3136 3142 3151 3153 3163", "poses_and_their_eV_above_it_on_the_structures_mesh": [["Mo to 4 Mo and 2 Si; H to 1 Mo (×2)", 0.0], ["Mo to 4 Mo and 2 Si; H to 1 Mo; H to 1 Si", 0.03], ["Mo to 2 Mo and 2 Si; H to 1 Mo (×2)", 0.07]], "structure_Å": "Mo1 0.00 0.00 1.21; C2 -0.04 -1.13 3.25; H3 -0.26 -2.20 3.32; C4 -0.99 -0.07 3.33; H5 -2.06 -0.18 3.47; C6 -0.27 1.15 3.20; H7 -0.70 2.15 3.24; C8 1.12 0.85 3.05; H9 1.93 1.58 2.98; C10 1.26 -0.57 3.06; H11 2.19 -1.12 2.96; H12 -0.68 1.63 0.94; H13 -0.35 -1.83 1.13; Mo(s) -0.27 0.29 -1.62; Mo(s) 1.74 -1.11 -1.48; Mo(s) 0.10 2.94 -0.54; Mo(s) -0.65 -2.41 -0.60; Si(s) 1.87 1.07 0.05; Si(s) -2.30 -0.42 0.09"}, "run_times": ["a search for a fragment's poses with the learned potential PET-MAD (85 atoms): 630 s on 16 vCPUs (AMD EPYC).", "relaxations with a learned potential, and not DFT (85 atoms): 27 s on one shared H100.", "rev-vdW-DF2 relaxation of a slab, 6 runs (72 to 85 atoms): 31 to 1,106 s each on 16 vCPUs (AMD EPYC, Intel Xeon).", "rev-vdW-DF2 single point on a slab, with a search for lower electronic states, 3 runs (72 to 85 atoms): 19 to 284 s each on 16 vCPUs (AMD EPYC).", "r²SCAN+rVV10 single point on a slab, with a search for lower electronic states, 2 runs (72 to 85 atoms): 95 to 160 s each on 16 vCPUs (AMD EPYC).", "optB88-vdW single point on a slab, with a search for lower electronic states, 2 runs (72 to 85 atoms): 30 to 81 s each on 16 vCPUs (AMD EPYC).", "RPBE single point on a slab, with a search for lower electronic states, 2 runs (72 to 85 atoms): 39 s each on 16 vCPUs (AMD EPYC).", "rev-vdW-DF2 force constants of an adsorbate by finite differences in the DFT code, 3 runs (85 atoms): 445 to 556 s each on 16 vCPUs (AMD EPYC, Intel Xeon)."]}